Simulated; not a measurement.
{"formula": "LiCrGeO4", "space_group": "Imma", "property": "magnetic ground state among collinear orders", "method": {"name": "r²SCAN+U (U = 1 eV on Cr)", "program": "dft", "known_error": "On oxides and halides with a U in our tests, it told rightly whether a magnet has a net moment or is an antiferromagnet in 158 of 184, missed measured ordered moments by 0.3 μB on average, and gave an order to 10 of 11 that really have none. Its competing phases and elements may have used any of our builds. Put on one zero, their energies agreed within 0.13 meV per atom in nine of ten, but about one magnetic run in fifty ended in another state."}, "notes": ["The moments are spins alone, and a site's is that within a sphere whose radius is about 0.4 of its atom's shortest bond.", "In our tests on oxides, the gap in r²SCAN with a U missed measured ones by 0.5 eV on average, and was about as often too wide as too narrow."], "caution": "Some of these results are doubtful; see the notes after them.", "structure": {"cell": {"a": 5.756, "b": 5.838, "c": 8.253}, "sites": [["Li", "4e", 0, 0.25, 0.6182], ["Cr", "4a", 0, 0, 0], ["Ge", "4c", 0.25, 0.25, 0.25], ["O", "8h", 0, 0.0295, 0.242], ["O", "8i", 0.2321, 0.25, 0.0231]], "relaxed_in": "r²SCAN+U (U = 1 eV on Cr)", "starting_structure": "a calculated one, made by putting other elements into a structure from the Materials Project or the Crystallography Open Database and relaxing it with the learned potential PET-OMat"}, "values": {"magnetic_order": "antiferromagnetic", "kind_of_order_is_decided_in_this_method": true, "net_moment_μB_per_formula_unit": 0.0, "site_moments_μB": {"Cr": [2.44, -2.44]}, "list_of_orders": [{"order": "spins opposed in all of the Cr–Cr pairs at 2.94 Å, half at 5.02 Å and all at 5.75 Å", "energy_meV_per_magnetic_atom": -8.5}, {"order": "spins opposed in half of the Cr–Cr pairs at 2.94 Å, half at 5.02 Å and none at 5.75 Å", "energy_meV_per_magnetic_atom": -8.4}, {"order": "the ground state's order (spins opposed in all of the Cr–Cr pairs at 2.94 Å, all at 5.02 Å and none at 5.75 Å)", "energy_meV_per_magnetic_atom": -8.3}, {"order": "spins opposed in all of the Cr–Cr pairs at 2.94 Å, none at 5.02 Å and none at 5.75 Å", "energy_meV_per_magnetic_atom": -8.1}, {"order": "parallel spins", "energy_meV_per_magnetic_atom": 0}]}, "ground_state": {"method": "r²SCAN+U", "program": "dft", "energy_above_hull_meV_per_atom": 0}, "notes_on_the_results": {"notes": ["By their coarse meshes of k-points, the list's energies can be several meV off.", "Spins are opposed in all of the Cr–Cr pairs at 2.92 Å. The spins form alternating (011) layers, 2.4 Å apart.", "This is the lowest state found from 11 collinear starts. The list's distances and energies, per Cr, are from rougher runs with fewer k-points, on the structure relaxed from parallel spins. With the two compared states relaxed and with the full k-points, this state lies 11.7 meV per Cr below parallel spins. The order that is lowest in the list has no final run to set against this one, so the pattern of the opposed spins is in doubt. The list leaves out further states, from −7.4 up."]}}